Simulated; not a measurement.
{"formula": "CaLaON", "space_group": "R3m", "property": "Bader charges", "method": {"name": "r²SCAN, with Bader's analysis of the density", "program": "our DFT code", "known_error": "In our tests on over 100 crystals, our DFT code's and VASP's mean charges of an element differed by 0.01 e in the median, and by about 0.3 e at most, in perchlorates, where our DFT code's match a calculation with all the electrons."}, "notes": ["A Bader charge is not an oxidation state: in a salt it's usually smaller, and in an alloy it also counts how the atoms share the space.", "Our own script averages the atoms' charges, and gives any maximum of the density on a bond between two like atoms of a non-metal or metalloid to those atoms.", "The remaining notes are on the crystal's structure and ground state.", "The gap in r²SCAN is typically 20 to 30% too narrow, by our tests."], "values": {"mean_charges_e": {"Ca": 1.51, "La": 1.84, "O": -1.49, "N": -1.86}, "mean_basin_volumes_Å3": {"Ca": 12.7, "La": 19.3, "O": 16.5, "N": 17.8}}, "structure": {"cell": {"a": 3.627, "c": 17.436}, "sites": [["Ca", "3a", 0, 0, 0], ["La", "3a", 0, 0, 0.4957], ["O", "3a", 0, 0, 0.2551], ["N", "3a", 0, 0, 0.7559]], "relaxed_in": "r²SCAN", "starting_structure": "a calculated one from the Alexandria database"}, "ground_state": {"method": "r²SCAN", "program": "our DFT code", "energy_above_hull_meV_per_atom": 71, "magnetic_order": "none"}, "run_times": {"this_property": ["Our DFT code, r²SCAN single point with Bader charges (4 atoms, 700 k-points): 8 s on 4 vCPUs (AMD EPYC)."]}}